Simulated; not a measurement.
{"formula": "ScMnSi2", "space_group": "Pbam", "property": "dilute substitutional solute", "of": {"solute": "P"}, "method": {"name": "r²SCAN supercell, relaxed in a fixed cell and corrected for its strain", "program": "dft", "known_error": "In pure non-magnetic metals, plain r²SCAN missed 22 measured heats of solution by 0.13 eV on average and up to 0.5, 32 changes of volume by 0.6 Å³ and up to 3.8, with transition metals' the worst, and 18 bindings with a vacancy by 0.07 eV and up to 0.2, and all three heats at saturation were 0.3 to 0.7 eV too high; no compound was checked; no magnet was checked in this functional."}, "notes": ["One atom of P took the place of one of Si or Mn or Sc in an antiferromagnetic supercell of 96 atoms that repeats every 9.2 Å, and the atoms were relaxed in the fixed cell. Each of nine unlike sites was calculated.", "An element's sites are numbered in the order in which the structure lists them.", "The remaining notes are on the crystal's structure and ground state.", "r²SCAN can give a metal moments that are too large, or that the real one lacks, and can choose the wrong order."], "structure": {"cell": {"a": 9.161, "b": 9.865, "c": 7.885}, "sites": [["Sc", "4g", 0.1657, 0.1772, 0], ["Sc", "8i", 0.174, 0.4514, 0.2466], ["Mn", "4e", 0, 0, 0.2411], ["Mn", "8i", 0.0832, 0.7471, 0.2529], ["Si", "4g", 0.0397, 0.6186, 0], ["Si", "4g", 0.1278, 0.8892, 0], ["Si", "4h", 0.0402, 0.6165, 0.5], ["Si", "4h", 0.1023, 0.9035, 0.5], ["Si", "8i", 0.1624, 0.1785, 0.3493]], "relaxed_in": "r²SCAN", "starting_structure": "a calculated one from the Materials Project"}, "values": {"replaces": "Si", "site": ["Si", "4g", 0.0397, 0.6186, 0], "heat_of_solution_from_its_element_eV": -1.15, "chemical_potential_of_the_replaced_atom_for_that_heat_from_its_element_eV": -0.14, "heat_of_solution_at_saturation_eV": 0.64, "change_of_volume_Å3_per_solute_atom": -2.5}, "ground_state": {"method": "r²SCAN", "program": "dft", "energy_above_hull_meV_per_atom": 7, "magnetic_order": "antiferromagnetic"}, "notes_on_the_results": {"notes": ["Its heat of solution on Si1 is −1.15 eV, counted from black P (space group Cmce; measured enthalpies usually start from red P or else from white P, which lies higher), so dissolving it gives off heat. That is for the growth of the host that favours the solute most, with a chemical potential, counted from the element at 0 K, of −0.14 eV for Si, in equilibrium with solid MnSi from the Materials Project and solid Mn₅Si₃ from the Materials Project. The heat would be −1.09 eV on Si2, −1.00 eV on Si5, −0.89 eV on Si3, −0.44 eV on Si4, 1.40 eV on Mn2, 1.49 eV on Mn1, 2.02 eV on Sc1 and 2.07 eV on Sc2, in the growth that favours each. So those differences needn't be site preferences. The P prefers the site of Si1 to that of Mn2 by 2.63 eV where the host is grown poorest in Si, and the site of Si1 to that of Mn2 by 2.47 eV where it is poorest in Mn or Sc. At saturation the heat on Si1 is 0.64 eV, with chemical potentials, counted from the elements at 0 K, of −1.71 eV for P and −0.06 eV for Si, in equilibrium with solid ScSi from the Materials Project and solid ScP from the Materials Project. The higher the heat at saturation, the less dissolves.", "With the P on Si1, relaxing moves the nearest atoms: 2 Mn by 0.03 Å inwards; 2 Si by 0.06 Å outwards on average; 6 Sc by 0.02 Å inwards. The P ends 0.04 Å off the site, and as nearest neighbours has 2 Mn at 2.39 Å, 2 Si at 2.45 to 2.91 Å and 6 Sc at 2.74 to 2.81 Å. By the cell's stress and the host's bulk modulus, each atom of P would shrink the crystal by 2.5 Å³, or 17% of a mean atom's volume. The P has next to no moment.", "On Si2 the P would change the volume by −2.5 Å³, and has 4 Mn at 2.46 Å, 5 Sc at 2.67 to 2.80 Å and 1 Si at 2.90 Å. On Si5 it would change the volume by −2.7 Å³, and has 2 Si at 2.38 to 2.93 Å, 3 Mn at 2.40 to 2.49 Å and 3 Sc at 2.70 to 2.76 Å. On Si3 it would change the volume by −1.0 Å³, and has 1 Si at 2.33 Å, 2 Mn at 2.42 Å and 4 Sc at 2.73 to 2.76 Å. On Si4 it would change the volume by −1.6 Å³, and has 4 Mn at 2.44 Å, 2 Sc at 2.76 Å and 6 Si at 2.96 to 3.10 Å. On Mn2 it would change the volume by +1.5 Å³, and has 1 Mn at 2.38 Å, 6 Si at 2.38 to 3.01 Å and 2 Sc at 2.86 to 2.88 Å. On Sc1 it would change the volume by +1.7 Å³, ends 0.89 Å off the site, and has 2 Si at 2.26 to 2.55 Å and 2 Mn at 2.43 Å.", "No site between the atoms was calculated. Each cell was relaxed again after the P had been pushed 0.3 Å off its place, so that no symmetry could hold it. That gained no more than 0.02 eV. A lower form may still have been missed. Zero-point motion and the entropy of vibrations are left out."]}, "run_times": {"this_property": ["Choice of a supercell: 1 s on 16 vCPUs (Intel Xeon).", "r²SCAN single point, 12 runs (96 atoms, 96 k-points, spin-polarised): 4.2 to 21 min each on 16 vCPUs, summing to 2.2 h.", "r²SCAN relaxation in a fixed cell, 27 runs (96 atoms, 18 k-points, spin-polarised): from 3.1 min (4 steps) to 8.2 min (7 steps) on 16 vCPUs, summing to 2.2 h.", "Together these used 71 vCPU-hours.", "Its runs, timed or not, include those on the perfect crystal, but not any shared ones behind its elements' energies and its competing phases."]}}